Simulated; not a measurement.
{"formula": "Ti6ZnIn3", "space_group": "P2_1/m", "property": "altermagnetism and spin splitting", "method": {"name": "r²SCAN", "program": "dft", "known_error": "Its classing of a given order agreed with a second analysis for all 137 antiferromagnets in our tests, so it is as sure as the calculated order and structure."}, "notes": ["The remaining notes are on the crystal's structure and ground state.", "r²SCAN can give a metal moments that are too large, or that the real one lacks, and can choose the wrong order."], "values": {"is_altermagnet": false, "largest_spin_moment_within_a_sphere_μB": 1.2}, "structure": {"cell": {"a": 7.99, "b": 4.732, "c": 10.519, "beta": 113.62}, "sites": [["Ti", "2e", 0.063, 0.25, 0.3555], ["Ti", "2e", 0.1531, 0.25, 0.6605], ["Ti", "2e", 0.2412, 0.25, 0.9553], ["Ti", "2e", 0.4589, 0.25, 0.5638], ["Ti", "2e", 0.6871, 0.25, 0.1727], ["Ti", "2e", 0.8742, 0.25, 0.7746], ["Zn", "2e", 0.968, 0.25, 0.0639], ["In", "2e", 0.3621, 0.25, 0.2635], ["In", "2e", 0.5514, 0.25, 0.8714], ["In", "2e", 0.771, 0.25, 0.4715]], "relaxed_in": "r²SCAN", "starting_structure": "a calculated one from the Alexandria database"}, "ground_state": {"method": "r²SCAN", "program": "dft", "energy_above_hull_meV_per_atom": 41, "magnetic_order": "antiferromagnetic"}, "notes_on_the_results": {"notes": ["In the calculated order, spins are parallel out to 2.78 Å, and opposed in all of the Ti2–Ti3 pairs at 2.89 Å and in none of the Ti4–Ti4 pairs at 2.92 Å. That leaves out the Ti atoms with smaller moments. An element's sites are numbered as they come in the structure. The real crystal's pattern can be another.", "It isn't an altermagnet, since a translation takes one spin's atoms to the other's, which makes the two spins' bands the same at every k-point. None of the orders that were searched is one."]}}